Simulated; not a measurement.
{"formula": "NbNi4P16", "space_group": "C2/c", "property": "surface energy and work function", "of": {"face": "(1 0 0)", "terminations": ["P, with P at 0.19 Å and 2 Ni at 0.72 Å beneath it as cut", "2 P, with P at 0.36 Å beneath it as cut"]}, "method": {"name": "r²SCAN on a slab", "program": "dft", "known_error": "In our r²SCAN tests, work functions were 0.2 eV too low on average and up to 0.7 (37 faces of 16 crystals), and five elements' mean surface energies within 21% of measurement; compounds' are untested."}, "notes": ["The slab has no spin, so any moment that Ni would take up at the face is left out.", "The surface stress is rough: in our test on one face of a metal, it went from 0.8 to 1.9 N/m with the mesh and the thickness.", "The cut breaks 9.4 Ni–P (2.22 to 2.32 Å) and 3.1 P–P (2.24 Å) bonds per nm², for the two new faces together.", "The slab's two sides differ, so its energy and stress are their means, and any pair of numbers is in the order of the terminations.", "The slab is bare and stoichiometric. A learned potential (PET-OMat) chose its cut and starting positions, from which r²SCAN relaxed it, with its middle held. A reconstruction may have been missed, and no other thickness was tried."], "structure": {"cell": {"a": 19.727, "b": 5.71, "c": 11.197, "beta": 100.72}, "sites": [["Nb", "4e", 0, 0.1056, 0.25], ["Ni", "8f", 0.1073, 0.4048, 0.5739], ["Ni", "8f", 0.2494, 0.0555, 0.1291], ["P", "8f", 0.0034, 0.2441, 0.6043], ["P", "8f", 0.0638, 0.2219, 0.0797], ["P", "8f", 0.0633, 0.4512, 0.3693], ["P", "8f", 0.1234, 0.0021, 0.8397], ["P", "8f", 0.1423, 0.0369, 0.5421], ["P", "8f", 0.142, 0.3691, 0.7814], ["P", "8f", 0.2126, 0.4362, 0.0535], ["P", "8f", 0.2225, 0.1629, 0.3132]], "relaxed_in": "r²SCAN", "starting_structure": "a calculated one from the Materials Project", "slab": {"atoms": 84, "thickness_A": 19.4, "surface_cell": {"a": 5.71, "b": 11.2, "gamma": 90.0}}}, "values": {"mean_surface_energy_J_per_m2": 0.93, "work_function_eV": [5.27, 5.37], "mean_tensile_surface_stress_averaged_over_directions_N_per_m": 2.0, "outer_atoms_move_out_from_slab_middle_A": [{"P": -0.11}, {"P": -0.01}]}, "ground_state": {"method": "r²SCAN", "program": "dft", "energy_above_hull_meV_per_atom": 2, "magnetic_order": "none"}, "run_times": {"this_property": ["The learned potential PET-OMat, first guess at the structure, which DFT may not use (42 atoms): 13 s on 4 vCPUs (AMD EPYC).", "The learned potential PET-OMat, screening and relaxations of candidate slabs, 5 runs: from 72 s (at most 112 atoms, 1 face) to 4.8 min (at most 200 atoms, 6 faces) on 16 vCPUs, summing to 12 min.", "r²SCAN relaxation in a fixed cell, 4 runs (cell with vacuum, 6 steps): from 1.8 min (42 atoms, 28 k-points) to 5.0 min (84 atoms, 28 k-points) on 16 vCPUs, summing to 11 min.", "r²SCAN single point, 8 runs: from 59 s to 3.0 min (both of those: 42 atoms, 360 k-points) on 16 vCPUs, summing to 17 min.", "Together these used 11 vCPU-hours.", "These runs were for 4 cuts of its faces together."]}}